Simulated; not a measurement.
{"formula": "TbCu4Au", "space_group": "F-43m", "property": "surface energy and work function", "of": {"face": "(1 1 0)", "terminations": ["TbCu2Au, with 2 Cu at 1.25 Å beneath it as cut", "2 Cu, with TbCu2Au at 1.25 Å beneath it as cut"]}, "method": {"name": "r²SCAN on a slab", "program": "our DFT code", "known_error": "In our r²SCAN tests, work functions were 0.2 eV too low on average and up to 0.7 (37 faces of 16 crystals), and five elements' mean surface energies within 21% of measurement; compounds' are untested."}, "notes": ["The surface stress is rough: in our test on one face of a metal, it went from 0.8 to 1.9 N/m with the mesh and the thickness.", "The cut breaks 19.8 Cu–Au (2.93 Å), 19.8 Tb–Cu (2.93 Å), 17.0 Cu–Cu (2.48 to 2.52 Å) and 5.7 Tb–Au (3.06 Å) bonds per nm², for the two new faces together.", "The slab's two sides differ, so its energy and stress are their means, and any pair of numbers is in the order of the terminations.", "The slab is bare and stoichiometric. A learned potential (PET-OMat) chose its cut and starting positions, from which r²SCAN relaxed it, with its middle held. A reconstruction may have been missed, and no other thickness was tried.", "The values leave out spin–orbit coupling.", "The remaining notes are on the crystal's structure and ground state.", "Tb is calculated as trivalent, with its 4f electrons held in the core, so their moment and levels are left out. Its PAW file is pslibrary's, regenerated with an added f projector that was set by agreement with VASP.", "The ground state's values with spin–orbit coupling are our DFT code's without it, plus the changes that VASP finds in r²SCAN, since our DFT code can't add it with our PAW files that hold 4f electrons in the core."], "structure": {"cell": {"a": 7.065}, "sites": [["Tb", "4a", 0, 0, 0], ["Cu", "16e", 0.624, 0.624, 0.624], ["Au", "4c", 0.25, 0.25, 0.25]], "relaxed_in": "r²SCAN", "starting_structure": "a calculated one from the Materials Project", "slab": {"atoms": 30, "thickness_A": 12.5, "surface_cell": {"a": 5.0, "b": 7.07, "gamma": 90.0}}}, "values": {"mean_surface_energy_J_per_m2": 1.64, "work_function_eV": [3.38, 4.3], "mean_tensile_surface_stress_averaged_over_directions_N_per_m": 1.3, "outer_atoms_move_out_from_slab_middle_A": [{"Cu": -0.08, "Tb": -0.04, "Au": -0.25}, {"Cu": -0.12}]}, "ground_state": {"method": "r²SCAN", "program": "our DFT code", "energy_above_hull_meV_per_atom": 0, "magnetic_order_without_4f_moments": "none"}, "notes_on_the_results": {"notes": ["Another cut of this face gives 1.65 J/m²."]}, "run_times": {"this_property": ["The learned potential PET-OMat, first guess at the structure, which DFT may not use (6 atoms): 9 s on 4 vCPUs (AMD EPYC).", "The learned potential PET-OMat, screening and relaxations of candidate slabs, 3 runs (at most 112 atoms): from 52 s (1 face) to 3.9 min (7 faces) on 16 vCPUs, summing to 5.8 min.", "Our DFT code, r²SCAN relaxation in a fixed cell, 7 runs (cell with vacuum): from 27 s (24 atoms, 64 k-points, 4 steps) to 1.9 min (48 atoms, 32 k-points, 4 steps) on 16 vCPUs (AMD EPYC), summing to 6.7 min.", "Our DFT code, r²SCAN single point, 9 runs: from 31 s (24 atoms, 121 k-points, cell with vacuum) to 92 s (48 atoms, 66 k-points, cell with vacuum) on 16 vCPUs (AMD EPYC), summing to 8.9 min.", "Our DFT code, r²SCAN single point, 3 runs (6 atoms): from 75 s (1,936 k-points) to 3.1 min (2,288 k-points) on 4 vCPUs (AMD EPYC), summing to 6.0 min.", "Together these used 6.1 vCPU-hours.", "These runs were for 7 cuts of its faces together."]}}